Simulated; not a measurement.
{"property": "capture of carriers at a defect's level", "host": "Hf₀.₅Zr₀.₅O₂ in hafnia's polar orthorhombic form, with Hf and Zr in alternate (001) planes", "formula": "HfZrO4", "space_group": "Pc", "defect": "an interstitial H next to an interstitial O", "symbol": "H_i–O_i", "level": "(-2/-3)", "method": "Every value is calculated by DFT, and not measured, in our plane-wave PAW DFT code. Each is under its method's name: the screened hybrid HSE06; DD-r²SCAN, which is r²SCAN with a share of 1/ε∞ = 0.205 of unscreened exact exchange; the middle-range hybrid HISS; or plain r²SCAN, whose gap is too narrow. The cell has 144 sites, on r²SCAN's lattice, with one mean-value k-point and smooth cutoffs centred on 510 eV (HSE06 and HISS) and 540 eV (DD-r²SCAN and r²SCAN). Each charge's start came from a search of many sites, shapes and spins in r²SCAN and HSE06, on an earlier build, or from further HSE06 relaxations that bettered it. HSE06 relaxed those starts. To find two states that a downhill path joins, one charge's structure is then given the other charge and relaxed. Each method relaxed both states at those spins, and followed each along the line through the minima, with closed shells kept unpolarised. Lower electronic states were searched for at both minima's structures, and not at the other points. The points take a looser SCF tolerance than the default, which moved a test's energy by under 0.2 meV. Where the carrier leaves its orbital on the defect, the difference of the two curves is extended as a straight line. Levels have Kumagai and Oba's correction (Phys. Rev. B 89, 195205), and count from that method's own band edges. The ions beyond the cell are added, as a second vibration that a point charge displaces, to the relaxation energies, Huang–Rhys factors, light, barriers and cross-sections. Cross-sections follow Alkauskas, Yan and Van de Walle (Phys. Rev. B 90, 075202), on each method's anharmonic curves. All take HSE06's electron–phonon coupling with the bands within 26 meV of the edge, uncorrected for the cell's charge, and a point charge's Sommerfeld factor at HSE06's harmonic mean mass. That analysis is by our own code. There is no spin–orbit coupling, dispersion term, vibrational entropy or narrowing of the gap by vibrations.", "lab_check": {"result": "This kind missed most of the marks that were set before it was compared with measurements. Only its levels passed. The figures are HSE06's, mostly for Si, Ge and GaN, and no gate oxide or silicon nitride was checked.", "levels": "Passed in HSE06 and DD-r²SCAN, and missed in the other two. 55 of 57 were found, and missed by 0.13 eV on average (10% of the gap), and by up to 0.67. DD-r²SCAN's missed by 0.13, HISS's by 0.18 and r²SCAN's by 0.28. Differences within a host missed by 0.14 eV, which is 90% of their mean size, though those over 0.2 eV had the right sign in 93% of pairs. The only three in oxides (Ga₂O₃ and ZnO) were all about 0.4 eV too shallow (34 to 71% of their depth). HSE06's gaps of GaN and AlN are 8% too narrow, and the other hybrids' 5 to 16% too wide. Oxides' gaps may be further off.", "relaxation_energies": "Missed. 20 were too large by 0.17 eV on average (53% of the measured mean), as an offset and not a factor, and the other hybrids' were larger still. In GaN about 0.07 eV of that comes from how the measured ones are defined. Changes within a host were good to 28%, and those over 0.1 eV had the right sign in 96% of pairs. Ten phonon energies were 37% too low, largely as they leave out the ions beyond the cell.", "light": "Missed. All 16 energies were too low, by 0.45 eV on average (17%; DD-r²SCAN's missed by 12% and HISS's by 11%) and by up to 1.3 in ZnO, though changes over 0.2 eV within a host all had the right sign. Ten widths in GaN were within 11% on average, but their order was unreliable.", "cross_sections": "Missed badly. 30 of 44 got a value. The 16 that release under three times their relaxation energy were off by a median factor of 10, and by up to 10⁵. The other 14 were off by a median factor of about 6,000, and by up to 10¹⁰ or more, nearly all too low, as were all 7 at attractive centres.", "barriers": "Missed. The cross-sections' own had a value for only 11, which missed by 0.02 eV on average, or as much as their size. Of the 16 classical barriers on the curves, 8 were under 0.1 eV, and the rest were 0.12 to 2.3 eV. So a high barrier or a small cross-section here doesn't show that the real capture is slow."}, "known_error": "A random sample, of 69 levels of 25 defects, was repeated in HSE06 in a cell about twice as large, at one k-point. In gaps over 2 eV the levels moved by 0.3% of the gap on average, the relaxation energies by 1.5% of their mean and the barriers by 5% of theirs. In narrower gaps those were 1.3%, 7% and 27%, the last mostly in a few cases. Cross-sections typically moved under twofold, but at worst by over 10⁵ (in Ge). By the later, fuller set of those repeats, about one in nine distances between the minima, and one in seven Huang–Rhys factors, moved by 10% or more. Searching 26 crossings in all coordinates changed their barriers by about 20% of their mean, and lowered 5 by over 0.1 eV. In a small cell, VASP's HSE06 repeated 172 sums of the two relaxation energies to 0.3% of their mean in the wider gaps, and to 0.5% in the narrower. In one more it ended in another electronic state, and was 55% higher. A barrier that rests on an extended curve is rough. Searching 61 defects again, with three times the random moves, found a lower state at 7 of their 183 stable charges (4%).", "definitions": "Q is the mass-weighted distance along the straight line from the higher charge's minimum (x = 0) to the lower's (x = 1). A charge's relaxation energy is its energy at the other's structure above its own minimum. Its phonon energy is from the cell's curvature along Q about that minimum, and its Huang–Rhys factor counts the phonons in its relaxation. A barrier on the curves is the least classical energy at which the two states meet, with the carrier at its band's edge. Tunnelling or a crossing off the line can make a real activation energy far lower, and a repulsive centre's field adds to it. Marcus's is (released − λ)²/4λ, for the mean relaxation energy λ, where the two are within twofold. A capture is inverted if it releases more than the final charge's relaxation energy. Light's energies are vertical ones, between the level and that band's edge. They're given where they lie in the gap and both charges keep the carrier on the defect, and don't show that it glows. A width is at half height, for a Gaussian. It takes one vibration along the line for all those in the cell, and so is narrower than they would give wherever soft and stiff ones both take part. A cross-section is for direct capture by many phonons alone, into one final structure, and is the coefficient over √(3kT/m), with the density-of-states mass. It leaves out capture through excited or hydrogen-like states, other vibrations, Auger capture and light, so a real one can be far larger. The carrier is taken to be in its band, though many oxides trap holes by themselves. A host's atom between the sites, with an empty site beside it, has sometimes just swung aside by about 1 Å, with its bonds whole. A small v is a vacancy.", "notes_with_values_in_HSE06_unless_they_name_another_method": ["In this host HSE06 traps a hole with no defect, about 0.35 eV from its band's edge. So a defect binds one only by as much as its level is deeper than that.", "Some of these results are doubtful; see the notes after them."], "band_gap_eV": {"HSE06": 5.62, "DD-r²SCAN": 6.33, "HISS": 6.49, "r²SCAN": 4.47}, "level_above_valence_band_eV": {"HSE06": 2.54, "DD-r²SCAN": 2.84, "HISS": 3.09, "r²SCAN": 1.73}, "distance_between_the_minima_u½Å": {"HSE06": 5.12, "DD-r²SCAN": 5.1, "HISS": 5.52, "r²SCAN": 4.91}, "longest_move_of_an_atom_Å": {"HSE06": 1.02, "DD-r²SCAN": 1.02, "HISS": 1.04, "r²SCAN": 0.99}, "part_of_each_relaxation_energy_from_ions_beyond_the_cell_eV": 0.29, "states": [{"charge": -2, "net_spin_μB": 1, "structure_in_HSE06": "One O lies between the sites, with 3 Zr at 2.05 to 2.74 Å, 1 Hf at 2.09 Å and 5 O at 2.34 to 2.56 Å. One H lies between the sites, with 1 O at 0.98 Å. Those two atoms are 3.13 Å apart. Of the host's other atoms, these have drawn together: Hf–O from 3.28 to 2.32 Å.", "relaxation_is_a_rough_one_from_an_extended_curve_in": "r²SCAN", "relaxation_energy_eV": {"HSE06": 1.88, "DD-r²SCAN": 1.91, "HISS": 2.15, "r²SCAN": 1.56}, "phonon_energy_meV": {"HSE06": 90, "DD-r²SCAN": 93, "HISS": 89, "r²SCAN": 89}, "Huang_Rhys_factor": {"HSE06": 21.0, "DD-r²SCAN": 21.0, "HISS": 24.0, "r²SCAN": 18.0}}, {"charge": -3, "net_spin_μB": 0, "structure_in_HSE06": "One O lies between the sites, with 2 Zr at 2.04 to 2.09 Å, 1 Hf at 2.08 Å, 5 O at 2.31 to 2.59 Å and 1 H at 2.39 Å. One H lies between the sites, with 2 Zr at 1.93 to 2.21 Å, 1 Hf at 2.08 Å and 3 O at 2.10 to 2.23 Å. Those two atoms are 2.39 Å apart. Of the host's other atoms, these have drawn together: Hf–O from 3.28 to 2.23 Å and O–Zr from 3.45 to 2.71 Å.", "relaxation_energy_eV": {"HSE06": 3.41, "DD-r²SCAN": 3.57, "HISS": 3.89, "r²SCAN": 3.22}, "phonon_energy_meV": {"HSE06": 41, "DD-r²SCAN": 42, "HISS": 41, "r²SCAN": 41}, "Huang_Rhys_factor": {"HSE06": 80.0, "DD-r²SCAN": 82.0, "HISS": 91.0, "r²SCAN": 75.0}}], "electron_capture": {"reaction": "H_i–O_i(-2) + e⁻ → H_i–O_i(-3)", "centre": "repulsive", "energy_released_eV": {"HSE06": 3.08, "DD-r²SCAN": 3.49, "HISS": 3.41, "r²SCAN": 2.74}, "barrier_rests_on_an_extended_curve_in": "HISS", "barrier_on_the_curves_eV": {"HSE06": 0.07, "DD-r²SCAN": 0.0}, "Marcus's_barrier_eV": {"HSE06": 0.02, "DD-r²SCAN": 0.05, "HISS": 0.01}, "absorbed_light_that_frees_the_carrier_eV": {"HSE06": 4.96, "DD-r²SCAN": 5.39, "HISS": 5.55}, "direct_multiphonon_cross_section_at_300_K_cm²": {"HSE06": 6.8e-19, "DD-r²SCAN": 3.8e-18, "HISS": 1.9e-20, "r²SCAN": 4.4e-20}, "its_range_among_the_hybrids_in_decades": 2.3, "in_HSE06": {"coupling_eV_per_u½Å": 0.01, "coupling_taken_at": "H_i–O_i(-3)", "Sommerfeld_factor_at_300_K": 0.0004, "coefficient_at_300_K_cm³_per_s": 5.9e-12, "cross_section_cm²": {"150 K": 5.2e-20, "450 K": 2.6e-18}, "its_activation_energy_near_300_K_eV": 0.09}}, "hole_capture": {"reaction": "H_i–O_i(-3) + h⁺ → H_i–O_i(-2)", "centre": "attractive", "energy_released_eV": {"HSE06": 2.54, "DD-r²SCAN": 2.84, "HISS": 3.09, "r²SCAN": 1.73}, "barrier_rests_on_an_extended_curve_in": "r²SCAN", "barrier_on_the_curves_eV": {"DD-r²SCAN": "not found, as the level stops moving", "r²SCAN": 0.01}, "Marcus's_barrier_eV": {"HSE06": 0.0, "DD-r²SCAN": 0.0, "HISS": 0.0}, "emitted_light_eV": {"HSE06": 0.66, "DD-r²SCAN": 0.94, "HISS": 0.94}, "its_width_at_0_K_eV": {"HSE06": 0.45, "DD-r²SCAN": 0.46, "HISS": 0.49}, "doubts_on_the_cross_section": "With the coupling at H_i–O_i(-3) instead, HSE06 gives 1.8e-17 cm². A value over 1.7e-14 cm² passes what s-wave scattering allows at 300 K, so it only shows that the capture is very fast.", "direct_multiphonon_cross_section_at_300_K_cm²": {"HSE06": 3.8e-14, "HISS": 1.8e-15, "r²SCAN": 2.3e-12}, "its_range_among_the_hybrids_in_decades": 1.3, "in_HSE06": {"coupling_eV_per_u½Å": 0.037, "coupling_taken_at": "H_i–O_i(-2)", "Sommerfeld_factor_at_300_K": 27.0, "coefficient_at_300_K_cm³_per_s": 2.8e-07, "cross_section_cm²": {"150 K": 5.1e-14, "450 K": 4.3e-14}, "its_activation_energy_near_300_K_eV": 0.0}}, "agreement_between_methods": {"the_level_lies": {"in the gap's lower half": "HSE06, DD-r²SCAN, HISS and r²SCAN"}, "the_lower_barrier_on_the_curves_is": {"the electron's": "HSE06 and HISS", "the hole's": "r²SCAN"}, "the_electron's_capture_is": {"not inverted": "HSE06, DD-r²SCAN, HISS and r²SCAN"}, "the_hole's_capture_is": {"inverted": "HSE06, DD-r²SCAN, HISS and r²SCAN"}, "range_of_λ_among_the_hybrids_as_percent_of_its_mean": 13}, "atoms_in_HSE06": {"orbital_that_takes_the_carrier": "By Löwdin's projections at x = 0.44 and one k-point, which can make like atoms differ, it has 25% on O2 (mostly p), 21% on H1 (mostly s), 15% on Zr1 (mostly d), 10% on Zr2 (mostly d) and 6% on Hf3 (mostly d), and 2% on the half of the atoms that is furthest from the defect.", "bonds_and_near_distances_that_change_most_Å_from_-2_to_-3": ["O2–H1 0.985 → 2.228", "Hf2–H1 2.440 → 3.197", "Hf3–H1 2.817 → 2.080", "Zr2–H1 2.745 → 2.206", "O2–Hf4 3.297 → 2.866", "Zr1–H1 2.248 → 1.929"], "columns": "atom | place at x = 0, in Å from the defect's middle | move to x = 1, in Å | moments at x = 0 and 1, in μB | Bader charges likewise", "nearest_atoms": ["H1 | 1.22 0.92 -0.34 | -0.57 -0.14 0.84 | 0.05 0.00 | 0.49 -0.54", "O1 | -1.22 -0.92 0.34 | 0.09 0.10 0.04 | 0.02 0.00 | -1.32 -1.30", "O2 | 1.94 0.45 -0.81 | 0.17 -0.26 -0.27 | 0.06 0.00 | -1.32 -1.37", "Zr1 | 0.77 -1.26 0.00 | 0.09 0.17 0.05 | 0.38 0.00 | 2.42 2.63", "Hf1 | -1.27 -1.31 2.39 | -0.01 0.00 0.01 | 0.01 0.00 | 2.75 2.75", "Zr2 | -1.50 1.13 -0.04 | 0.06 0.08 0.00 | 0.20 0.00 | 2.59 2.69", "O3 | -0.41 0.15 -1.58 | 0.01 0.04 0.01 | 0.03 0.00 | -1.37 -1.34", "O4 | 0.13 2.57 -1.44 | -0.05 0.00 0.03 | 0.00 0.00 | -1.36 -1.36", "O5 | -2.12 0.53 2.00 | 0.04 0.04 0.03 | 0.00 0.00 | -1.36 -1.37", "O6 | -0.17 -2.88 1.18 | 0.00 0.03 -0.01 | 0.01 0.00 | -1.37 -1.37", "Hf2 | 1.22 1.33 -2.74 | 0.03 -0.07 0.14 | 0.01 0.00 | 2.78 2.78", "O7 | -2.99 -2.42 1.12 | 0.04 0.04 -0.01 | 0.00 0.00 | -1.37 -1.38", "O8 | -0.18 2.36 1.14 | -0.11 0.17 0.04 | 0.03 0.00 | -1.42 -1.38", "O9 | 0.60 -0.44 2.07 | 0.05 -0.14 0.18 | 0.04 0.00 | -1.39 -1.36", "Hf3 | 1.38 1.39 2.43 | -0.07 -0.03 -0.05 | 0.04 0.00 | 2.74 2.72", "Hf4 | 3.97 -1.31 -2.73 | -0.01 0.03 0.03 | 0.00 0.00 | 2.76 2.77"]}, "curves_in_HSE06": {"columns": "x | Q in u½Å | the cell's energy in eV above its own minimum, of H_i–O_i(-2) | of H_i–O_i(-3). Brackets mark a point that the curve leaves out, as one charge's electrons are changing their state there or before it, and a dash one that wasn't obtained.", "points": ["-0.24 | -1.25 | 2.638 | (6.064)", "-0.19 | -0.98 | 1.427 | (4.819)", "-0.13 | -0.69 | 0.604 | 3.946", "-0.12 | -0.61 | 0.453 | 3.779", "0.00 | 0.00 | 0.000 | 3.123", "0.11 | 0.57 | 0.165 | 2.945", "0.22 | 1.14 | 0.374 | 2.679", "0.33 | 1.71 | 0.479 | 2.213", "0.44 | 2.27 | 0.551 | 1.640", "0.56 | 2.84 | 0.660 | 1.078", "0.67 | 3.41 | 0.829 | 0.609", "0.78 | 3.98 | 1.051 | 0.268", "0.89 | 4.55 | 1.313 | 0.066", "1.00 | 5.12 | 1.597 | 0.000", "1.16 | 5.94 | 2.029 | 0.131", "1.35 | 6.89 | (2.582) | 0.585", "1.54 | 7.90 | – | 1.383", "1.76 | 9.01 | – | 2.577"]}, "host_crystal": {"primitive_cell_Å": ["0.0000 5.0511 0.0000", "-0.0077 0.0000 5.0781", "5.2654 0.0000 -0.0080"], "supercell_matrix": [[-2, 1, -1], [1, -2, -1], [-1, -2, 1]], "nearest_image_Å": 12.5, "means_over_directions_in_r²SCAN": {"optical_permittivity": 4.88, "static_permittivity": 23.6, "mean_longitudinal_optical_phonon_meV": 83}, "masses_of_one_band_and_valley_in_HSE06": {"electron": {"density_of_states": 1.8, "harmonic_mean": 1.8}, "hole": {"density_of_states": 2.5, "harmonic_mean": 1.7}}}, "notes_on_the_results": {"notes_with_values_in_HSE06_unless_they_name_another_method": ["This H_i–O_i(-2) lies 0.50 eV above the lowest that was found at that charge, and so is metastable. The level between the two charges' lowest states is at 3.04 eV from the valence band's edge.", "H_i–O_i(-2) is never the lowest charge (a negative U), by at least 1.18 eV: -1 and -3 are equal at 4.21 eV from the valence band's edge.", "At the other charge's structure H_i–O_i(-3) has a lower electronic state than the one whose values are given: by 0.06 eV in HISS (net spin 0 μB).", "In HSE06, DD-r²SCAN, HISS and r²SCAN an atom moves by over 0.6 Å, so one straight vibration describes the change only roughly.", "In DD-r²SCAN the level stops moving along the line before it reaches the valence band. An excited state, which an extended curve may follow, or other motions could still take it there, so this doesn't show that holes are captured slowly.", "In HISS the curves leave out one or more points at or between the minima, from where the energy or slope breaks from their trend, so barriers beyond that are less sure."]}, "run_times": ["HSE06 relaxation and search for lower electronic states in our DFT code, 4 runs (146 atoms): 28 to 51 s each on one H100.", "HSE06 in our DFT code: both charges' relaxations, the points of both curves, and the searches for lower electronic states (146 atoms): 267 s on one H100.", "HSE06 relaxation of the perfect supercell, and band edges in the primitive cell, in our DFT code (144 atoms): 24 s on one H200.", "HSE06 electron–phonon couplings with the band edges in our DFT code (146 atoms): 162 s on one H100.", "DD-r²SCAN in our DFT code: both charges' relaxations, the points of both curves, and the searches for lower electronic states (146 atoms): 434 s on one H100.", "DD-r²SCAN relaxation of the perfect supercell, and band edges in the primitive cell, in our DFT code (144 atoms): 24 s on one H200.", "HISS in our DFT code: both charges' relaxations, the points of both curves, and the searches for lower electronic states (146 atoms): 372 s on one H100.", "HISS relaxation of the perfect supercell, and band edges in the primitive cell, in our DFT code (144 atoms): 34 s on one H200.", "r²SCAN in our DFT code: both charges' relaxations, the points of both curves, and the searches for lower electronic states (146 atoms): 1,412 s on 32 vCPUs (Intel Xeon 6975P-C).", "r²SCAN relaxation of the perfect supercell, and band edges in the primitive cell, in our DFT code (144 atoms): 17 s on 32 vCPUs (AMD EPYC)."]}